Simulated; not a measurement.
{"formula": "C17H12MnNO4", "space_group": "P-1", "property": "spin–orbit splittings at the band edges", "method": {"name": "r²SCAN with spin–orbit coupling", "program": "dft", "known_error": "In our tests on 11 semiconductors with no atom heavier than tellurium, r²SCAN's split-off energies were typically 5% under the measured ones (in Carrier and Wei, arXiv:cond-mat/0403409), while its gaps are usually too narrow, and its spin splittings have had only one test against measurement (Sakano et al., arXiv:1205.3005)."}, "notes": ["The bands, and so the gap, were made self-consistent with spin–orbit coupling, with no atom moved.", "The crystal has an inversion, which with time reversal keeps every level twofold, so no band's spins are split.", "Coordinates of k are in the reciprocal axes of the conventional cell.", "The remaining notes are on the crystal's structure and ground state.", "In a crystal of molecules, the gap in r²SCAN+rVV10 was typically 35 to 45% narrower than by G₀W₀ in our tests."], "values": {"r²SCAN_gap_without_the_coupling_eV": 2.43, "r²SCAN_gap_with_the_coupling_eV": 2.43, "valence_top_at": "zone-boundary point k = (0, 0.5, −0.5)", "conduction_bottom_at": "Γ", "valence_spin_splitting_meV": 0, "valence_spin_splitting_coefficient_α_eV_Å": 0, "conduction_spin_splitting_meV": 0, "conduction_spin_splitting_coefficient_α_eV_Å": 0}, "structure": {"cell": {"a": 7.41, "b": 9.357, "c": 11.104, "alpha": 103.68, "beta": 101.25, "gamma": 98.83}, "sites": [["N", "2i", 0.1689, 0.2701, 0.0633], ["H", "2i", 0.0825, 0.6791, 0.4469], ["H", "2i", 0.1205, 0.4339, 0.7704], ["H", "2i", 0.2702, 0.9413, 0.5027], ["H", "2i", 0.2698, 0.0782, 0.3391], ["H", "2i", 0.252, 0.4822, 0.5405], ["H", "2i", 0.2877, 0.3963, 0.9602], ["H", "2i", 0.2941, 0.565, 0.1764], ["H", "2i", 0.2695, 0.234, 0.5767], ["H", "2i", 0.3377, 0.7587, 0.6328], ["H", "2i", 0.3904, 0.1269, 0.18], ["H", "2i", 0.458, 0.2134, 0.6933], ["H", "2i", 0.4951, 0.2379, 0.5468], ["Mn", "2i", 0.0637, 0.8639, 0.9131], ["C", "2i", -0.0094, 0.2329, 0.2516], ["C", "2i", 0.0302, 0.2477, 0.8415], ["C", "2i", 0.029, 0.3239, 0.7466], ["C", "2i", 0.0822, 0.7401, 0.3755], ["C", "2i", 0.0856, 0.8975, 0.1878], ["C", "2i", 0.1692, 0.3113, 0.9604], ["C", "2i", 0.1873, 0.8865, 0.4059], ["C", "2i", 0.2084, 0.7376, 0.9474], ["C", "2i", 0.1885, 0.9645, 0.3142], ["C", "2i", 0.2654, 0.9809, 0.8938], ["C", "2i", 0.3263, 0.339, 0.169], ["C", "2i", 0.3762, 0.4949, 0.2187], ["C", "2i", 0.3698, 0.5323, 0.6227], ["C", "2i", 0.4192, 0.6875, 0.6738], ["C", "2i", 0.4198, 0.2717, 0.6208], ["C", "2i", 0.4289, 0.2471, 0.2222], ["C", "2i", 0.4712, 0.4391, 0.6764], ["O", "2i", 0.0251, 0.3002, 0.3577], ["O", "2i", 0.0925, 0.9724, 0.0996], ["O", "2i", 0.3073, 0.6582, 0.9695], ["O", "2i", 0.3951, 0.0497, 0.8755]], "relaxed_in": "r²SCAN+rVV10", "starting_structure": "a measured one from the Crystallography Open Database"}, "ground_state": {"method": "r²SCAN+rVV10", "program": "dft", "energy_above_hull_meV_per_atom": 246, "magnetic_order": "none"}, "notes_on_the_results": {"notes": ["Without the coupling, the conduction edge at Γ has three levels within 286 meV. With it, the second pair of levels there lies 99 meV higher than the first, and the third 286 meV higher. The closest fit to one threefold level has a split-off energy of under 1 meV. That doesn't count as a value, since unrelated levels can fit so small an energy by chance.", "Without the coupling, the valence edge isn't a threefold level that lies clear of the other bands, so it gets no split-off energy.", "The remaining notes are on the crystal's structure and ground state.", "Its volume ends 6% smaller than in the measured structure from which it began. The calculation leaves out thermal and zero-point expansion."]}, "run_times": {"this_property": ["r²SCAN single point, 2 runs (70 atoms): 12 s (12 k-points) and 32 s (60 k-points) on 16 vCPUs (Intel Xeon).", "r²SCAN single point with band energies, 2 runs (70 atoms, 12 k-points): 23 s (bands at 52 k-points) and 41 s (bands at 86 k-points) on 16 vCPUs (Intel Xeon).", "r²SCAN+SOC single point with band energies (70 atoms, 12 k-points, with a search for the band edges over many further k-points): 55 s on 16 vCPUs (Intel Xeon).", "Together these used 43 vCPU-minutes."]}}